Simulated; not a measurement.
{"formula": "Sr2RuAuN", "space_group": "P4/mmm", "property": "optical response and colour of a metal", "method": {"name": "r²SCAN", "program": "dft", "known_error": "In our tests on 21 metals, its reflectance near 633 nm missed the measured one by 4 percentage points in the median, but by 19 to 28 in copper, TiN and AuAl₂, and in an earlier test by 38 in VN."}, "notes": ["The spectrum is that of independent particles, without local fields or spin–orbit coupling. The free electrons' damping isn't calculated, but taken as 0.1 eV. The transitions between bands are smeared by 0.1 eV, and their lifetimes, which would smooth peaks and dips, are left out.", "A reflectance is a flat surface's at normal incidence, and the colour is that of its mirror reflection in daylight. They and ε are means over polarisations. The film is free-standing and has that mean ε, and the sunlight is AM1.5G. The sphere is far smaller than the wavelength, and a value for a range is a mean over photon energy.", "r²SCAN puts the filled d bands of Au too high, so any transitions from them begin too low, in a true metal by some tenths of an eV.", "The lowest plasmon is taken as the first energy at which ε₁ rises through zero with an ε₂ under 2, or under 5 if that zero is sharp. The strongest peak of energy loss can lie far higher."], "values": {"unscreened_plasma_energy_of_free_electrons_eV": 4.57, "least_unscreened_plasma_energy_over_polarisations_eV": 2.44, "polarisation_of_plasmon_and_onset": "along c", "lowest_plasmon_eV": 2.77, "interband_onset_eV": null, "width_of_clear_window_above_plasmon_eV": 0.0, "reflectance_percent": {"450 nm": 42, "550 nm": 51, "633 nm": 55, "650 nm": 56}, "permittivity_at_633_nm": {"ε1": -4.3, "ε2": 9.8}, "interband_ε2": {"0.5 eV": 19, "0.75 eV": 25, "1 eV": 23, "1.25 eV": 19, "1.5 eV": 14, "2 eV": 9.2, "3 eV": 6.2, "5 eV": 4.1}, "plasmonic_quality_−ε1/ε2_at_633_nm": 0.44, "colour_CIELAB": {"L*": 77, "a*": -1, "b*": 9, "C*": 9}, "sunlight_absorbed_by_an_opaque_piece_percent": 42, "daylight_through_a_10_nm_film_percent": 43, "width_of_hyperbolic_range_eV": 0.0, "absorption_of_a_small_sphere_in_water_um2_per_um3": {"400 to 700 nm": 32, "700 to 1350 nm": 6.7}, "mean_interband_ε2_from_800_to_2500_nm": 21}, "structure": {"cell": {"a": 5.397, "c": 3.776}, "sites": [["Sr", "2e", 0, 0.5, 0.5], ["Ru", "1a", 0, 0, 0], ["Au", "1c", 0.5, 0.5, 0], ["N", "1b", 0, 0, 0.5]], "relaxed_in": "r²SCAN", "starting_structure": "a calculated one from the Alexandria database"}, "ground_state": {"method": "r²SCAN", "program": "dft", "energy_above_hull_meV_per_atom": 42, "magnetic_order": "none"}, "notes_on_the_results": {"notes": ["The free electrons' plasma energy is 4.57 eV (2.4 across c and 7.1 along c). The plasmon is given for light polarised along c, where the crystal conducts best. With the transitions between bands, the lowest plasmon lies at 2.77 eV, where that polarisation's ε₁ rises through zero and ε₂, with the free electrons' part, is 3.8. With such a loss a zero counts only if its width is under a fifth of its energy, and this one's width is 0.52 eV. By axis, the lowest plasmons are: none under 8 eV (a zero at 0.44 eV is too damped) across c and 2.77 eV along c.", "Up to 8 eV, the mean ε₂ of the transitions between bands has a local peak of 25 at 0.8 eV. For light polarised along c, the ε₂ of the transitions between bands is already over 1 at 0.3 eV, the lowest energy that is looked at, so no onset is given. It is over 1 at the plasmon, so no clear window, in which it would stay under 1, opens there.", "At 633 nm, by axis, ε is −1.7 + 11i across c and −9.6 + 7.7i along c. Depending on the polarisation, it reflects 47% across c and 70% along c, a contrast of 23 points.", "Between 0.5 and 5 eV, a small sphere of it in water absorbs with its most prominent peak at 3.50 eV, where its cross-section for each volume is 61 μm² per μm³ and ε is −0.99 + 3.9i for the polarisation that absorbs most. The sphere's plasmon needs ε₁ near −3.5 and a small ε₂.", "From 3.96 eV to 5.00 eV, ε₁ is negative for one polarisation and positive for another, and that is the widest of several such stretches. But to count as hyperbolic it has to be larger in size than ε₂ in both, and no such range is 0.05 eV wide. Within that stretch it comes nearest at 4.16 eV, where ε is 0.68 + 2.9i across c and −0.89 + 5.5i along c."]}, "run_times": {"this_property": ["r²SCAN single point with independent-particle optics (5 atoms, 512 k-points, 80 bands, k·p interpolation between the k-points): 42 s on 4 vCPUs (AMD EPYC)."]}}